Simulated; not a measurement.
{"material": "amorphous SiO₂/largely crystalline HfO₂ with an oxide layer of 75% Ta and 25% Y", "family": "dipole layers between amorphous silica and largely crystalline hafnia", "design": {"dopant": "Ta", "codopant": "Y", "share": 25}, "added_cations_1e14_per_cm2": {"Ta": 5.44, "Y": 1.81}, "method": "Learned potentials made this structure. NEP89 quenched the two films, and PET-MAD relaxed them, and then, with every mass set to 25 u, melted the middle of the stack at 5000 K, held it at 3200 K for 4.5 ps, cooled it to 1400 K in 9 ps and then to 100 K, and relaxed it. r²SCAN at 500 eV (PAW, Γ point, dipole correction) then relaxed it for up to 12 steps, towards 0.12 eV/Å. Atoms tagged 0 stayed where the potentials put them, and those tagged 2 moved as one body. The undoped stacks' and crystalline oxides' values were calculated beforehand in the DFT code, with the same PAW files. A threshold shift is the vacuum step of a blank, which is the same stack with a layer of HfO₂, less this stack's.", "check_against_measurements": "This method missed its check: for six elements, differences between mean shifts were 0.32 V off, where 0.25 was allowed and predicting no change gives 0.44. That supports a large change's direction, and not its size. The other quantities are unchecked. Measured with Y alone, in other stacks: −0.14 V for 0.1 nm of its oxide, and −0.22 V for 0.7 nm (Zheng et al., IEEE Transactions on Electron Devices, 2022).", "limits": "There is no silicon channel, gate metal or fixed charge, and the layer was put at the interface by hand. The potentials have no explicit long-range electrostatics. PET-MAD's energies favour large dipoles more than r²SCAN's do, so it probably exaggerates differences between layers. The slab's free faces can set its gap. The melt's height is fixed by an assumed volume for each oxide, which the added thickness mostly repeats.", "note": "This is one small glass. Its step scatters from glass to glass by 0.6 to 1.2 V, depending on the layer, so only the mean of many is a prediction. A state's shares are as the DFT code divides it among the atoms, and another division would give other shares.", "zero_of_the_shifts": "The blank only adds HfO₂ to HfO₂, which should shift nothing, yet its vacuum step lies 0.26 ± 0.05 V from that of the stack with no layer, for an unknown cause. So the zero of these shifts is unsure by about that much, and those from the blank were mostly more negative than the measured ones. This layer's mean shift is negative from the blank and positive from the stack with no layer, so the calculation doesn't show which way it moves a threshold.", "threshold_shift_of_all_cells_V": {"mean": -0.207, "standard_error": 0.069, "cells": 126, "mean_from_the_stack_with_no_layer": 0.056}, "r2SCAN": {"vacuum_step_hafnia_less_silica_eV": -1.83, "slab_gap_eV": 3.475, "highest_filled_state_shares": {"O": 0.95, "Si": 0.0, "Hf": 0.01, "Ta": 0.02, "Y": 0.01}, "lowest_empty_state_shares": {"O": 0.39, "Si": 0.0, "Hf": 0.45, "Ta": 0.16, "Y": 0.0}, "threshold_shift_V": 0.862, "largest_force_left_eV_per_angstrom": 0.1, "dopants": {"Ta": {"effective_coordination_number": 4.78, "oxygen_bond_angstrom": 1.931, "share_of_its_oxygens_on_Si": 0.21, "share_of_its_oxygens_on_Hf": 0.68}, "Y": {"effective_coordination_number": 5.07, "oxygen_bond_angstrom": 2.26, "share_of_its_oxygens_on_Si": 0.18, "share_of_its_oxygens_on_Hf": 0.73}}, "Si_O_Si_bridges": 42, "oxygens_on_one_Si": 12, "O_O_bonds": 0}, "structure_from_the_learned_potentials": {"cell_angstrom": [10.5, 10.5, 30.0], "elements": "O O O Si O O Si O O Si Si Si O O Si Si O Si O Si O Si Si Si O O Si O Si O O O Si Si O O Si O O Si O O Si O O O O O O O O O O Si O Si Si O O Si O O O O O O O O Si O O O O Hf Hf O O O O O O O O Hf Hf O O Hf O O O Hf O O O O Hf Hf O O O O Hf O Hf O O O Hf O Hf Hf O O O O O Hf Hf Hf O O O Hf Hf O O Hf O Hf O O O Hf O Hf O O O O Hf O Hf O O O O Ta Y O O O Ta Ta O O Ta O O Y O Ta O O O Ta O O O O", "tags": "01101111001111000100001000001101110101111011110100001100111001111000101021211221222121121211111111222211122221221211122112212211122222112112221111111111111111111111111111", "positions_angstrom": [[9.99, 1.163, 5.521], [6.938, 0.71, 11.28], [5.928, 7.563, 12.081], [6.334, 0.602, 7.311], [0.006, 8.64, 9.465], [8.496, 2.429, 12.488], [9.108, 3.348, 11.32], [3.663, 8.584, 12.991], [8.33, 4.993, 8.013], [7.31, 4.896, 9.278], [10.334, 1.507, 9.336], [3.932, 8.538, 9.735], [1.759, 9.571, 11.472], [10.282, 2.703, 10.416], [10.016, 8.405, 7.902], [2.273, 7.023, 7.131], [2.165, 5.665, 6.233], [7.326, 7.392, 11.274], [5.89, 4.426, 8.597], [10.462, 2.546, 6.31], [2.137, 4.033, 8.302], [7.879, 7.685, 6.088], [6.091, 5.869, 20.034], [8.198, 4.75, 6.397], [9.816, 9.944, 7.401], [5.176, 10.099, 6.759], [4.969, 8.501, 6.981], [7.59, 0.715, 6.292], [4.342, 7.31, 12.244], [7.174, 6.301, 10.075], [8.616, 7.689, 7.525], [6.325, 1.488, 13.826], [0.693, 5.366, 11.374], [1.296, 9.562, 9.902], [2.608, 6.528, 8.656], [1.027, 6.489, 12.492], [9.007, 10.452, 6.076], [2.762, 0.596, 18.805], [2.163, 4.733, 10.899], [7.678, 10.365, 10.12], [3.484, 0.751, 12.846], [3.49, 7.952, 6.536], [4.621, 4.976, 14.159], [7.764, 8.802, 10.583], [9.107, 0.567, 9.828], [3.154, 9.066, 17.255], [8.546, 9.016, 5.324], [9.956, 4.548, 12.027], [6.987, 0.029, 8.676], [0.841, 7.789, 7.18], [8.214, 6.169, 5.554], [1.482, 3.083, 5.949], [3.774, 7.255, 10.727], [7.5, 1.154, 12.75], [6.249, 7.796, 6.243], [5.566, 3.624, 7.198], [1.898, 5.236, 9.356], [8.26, 6.828, 12.501], [1.146, 0.608, 9.49], [2.477, 4.132, 6.717], [10.492, 2.224, 7.893], [7.888, 3.832, 10.358], [4.289, 9.779, 10.75], [2.556, 9.024, 9.034], [5.091, 6.849, 17.032], [5.664, 2.043, 7.511], [4.088, 3.887, 6.57], [4.992, 8.235, 8.57], [3.279, 9.873, 12.057], [6.736, 4.058, 6.15], [0.366, 5.755, 9.797], [9.41, 3.754, 5.967], [3.588, 0.501, 22.662], [9.102, 0.739, 20.638], [2.176, 5.757, 23.147], [0.759, 4.136, 18.825], [2.338, 5.643, 20.885], [8.797, 2.259, 24.627], [8.799, 9.255, 24.628], [5.022, 10.348, 15.138], [1.061, 0.508, 22.862], [6.312, 4.009, 22.862], [0.739, 9.258, 24.674], [9.104, 7.457, 20.485], [10.092, 0.507, 24.254], [8.285, 7.856, 18.682], [2.796, 7.5, 19.024], [2.177, 9.257, 23.148], [2.443, 2.211, 21.033], [8.798, 5.759, 24.629], [3.265, 3.177, 18.866], [1.39, 2.192, 19.222], [8.232, 0.3, 18.807], [8.321, 5.968, 16.093], [0.151, 6.357, 17.632], [8.041, 9.286, 20.928], [4.016, 7.726, 20.68], [9.295, 7.652, 16.919], [8.84, 7.502, 22.67], [3.547, 9.255, 24.62], [8.84, 0.503, 22.671], [0.738, 2.258, 24.675], [4.387, 0.296, 17.094], [6.928, 8.176, 14.766], [4.036, 3.831, 20.613], [6.313, 0.51, 22.862], [3.587, 4.005, 22.664], [1.059, 4.007, 22.859], [4.84, 7.507, 24.249], [4.9, 5.803, 21.155], [7.428, 9.258, 23.155], [2.175, 2.258, 23.147], [2.689, 5.501, 17.839], [5.986, 2.258, 24.675], [10.093, 5.655, 20.5], [10.284, 2.444, 20.54], [7.812, 2.251, 21.018], [4.84, 0.506, 24.248], [10.092, 4.007, 24.253], [4.03, 0.637, 20.561], [0.146, 1.926, 17.459], [1.062, 7.507, 22.861], [6.313, 7.509, 22.864], [8.939, 3.924, 20.383], [4.84, 4.007, 24.248], [5.987, 5.757, 24.676], [0.216, 9.291, 17.422], [7.08, 10.301, 15.209], [5.102, 2.152, 16.442], [7.427, 2.259, 23.154], [3.545, 2.256, 24.618], [3.547, 5.759, 24.619], [0.74, 5.756, 24.674], [10.092, 7.507, 24.253], [5.168, 9.362, 20.778], [1.664, 9.33, 18.86], [3.589, 7.503, 22.662], [0.316, 0.241, 19.61], [5.63, 4.58, 19.185], [8.837, 4.006, 22.671], [7.428, 5.758, 23.156], [5.987, 9.26, 24.675], [6.592, 9.383, 19.108], [2.585, 9.301, 20.921], [5.819, 7.38, 19.499], [4.006, 5.945, 13.012], [5.051, 2.271, 21.037], [7.664, 6.618, 14.36], [9.879, 4.203, 16.996], [9.764, 7.423, 14.752], [3.87, 5.248, 15.553], [6.185, 9.624, 17.183], [1.283, 5.954, 19.292], [4.282, 1.555, 14.417], [4.364, 3.411, 13.859], [8.665, 9.436, 16.242], [0.835, 6.489, 14.381], [7.55, 5.791, 20.815], [5.31, 0.503, 18.974], [4.543, 4.052, 17.293], [8.452, 3.988, 18.544], [3.358, 7.091, 16.928], [0.47, 4.857, 15.063], [8.282, 1.322, 16.168], [8.188, 10.409, 13.509], [9.431, 0.433, 17.311], [6.238, 5.368, 14.222], [2.958, 1.222, 15.642], [2.197, 7.3, 15.326], [0.442, 7.85, 19.84]]}, "structure_after_r2SCAN": {"cell_angstrom": [10.5, 10.5, 30.0], "elements": "O O O Si O O Si O O Si Si Si O O Si Si O Si O Si O Si Si Si O O Si O Si O O O Si Si O O Si O O Si O O Si O O O O O O O O O O Si O Si Si O O Si O O O O O O O O Si O O O O Hf Hf O O O O O O O O Hf Hf O O Hf O O O Hf O O O O Hf Hf O O O O Hf O Hf O O O Hf O Hf Hf O O O O O Hf Hf Hf O O O Hf Hf O O Hf O Hf O O O Hf O Hf O O O O Hf O Hf O O O O Ta Y O O O Ta Ta O O Ta O O Y O Ta O O O Ta O O O O", "tags": "01101111001111000100001000001101110101111011110100001100111001111000101021211221222121121211111111222211122221221211122112212211122222112112221111111111111111111111111111", "positions_angstrom": [[9.99, 1.163, 5.521], [6.949, 0.758, 11.248], [5.966, 7.616, 12.064], [6.334, 0.602, 7.311], [0.009, 8.654, 9.466], [8.547, 2.471, 12.464], [9.149, 3.396, 11.3], [3.72, 8.688, 12.968], [8.33, 4.993, 8.013], [7.31, 4.896, 9.278], [10.354, 1.533, 9.342], [3.933, 8.593, 9.716], [1.775, 9.612, 11.466], [10.323, 2.74, 10.408], [10.016, 8.405, 7.902], [2.273, 7.023, 7.131], [2.165, 5.665, 6.233], [7.355, 7.424, 11.244], [5.89, 4.426, 8.597], [10.462, 2.546, 6.31], [2.137, 4.033, 8.302], [7.879, 7.685, 6.088], [6.174, 6.105, 19.946], [8.198, 4.75, 6.397], [9.816, 9.944, 7.401], [5.176, 10.099, 6.759], [4.969, 8.501, 6.981], [7.59, 0.715, 6.292], [4.375, 7.403, 12.219], [7.184, 6.308, 10.072], [8.616, 7.689, 7.525], [6.353, 1.603, 13.765], [0.699, 5.429, 11.35], [1.296, 9.578, 9.897], [2.608, 6.528, 8.656], [1.03, 6.611, 12.406], [9.007, 10.452, 6.076], [2.845, 0.816, 18.724], [2.164, 4.774, 10.9], [7.697, 10.394, 10.106], [3.493, 0.839, 12.81], [3.49, 7.952, 6.536], [4.659, 5.106, 14.129], [7.792, 8.832, 10.56], [9.121, 0.601, 9.823], [3.218, 9.26, 17.197], [8.546, 9.016, 5.324], [9.976, 4.606, 12.015], [6.987, 0.029, 8.676], [0.841, 7.789, 7.18], [8.214, 6.169, 5.554], [1.482, 3.083, 5.949], [3.783, 7.326, 10.72], [7.525, 1.226, 12.698], [6.249, 7.796, 6.243], [5.566, 3.624, 7.198], [1.896, 5.238, 9.347], [8.312, 6.904, 12.472], [1.158, 0.625, 9.49], [2.477, 4.132, 6.717], [10.492, 2.224, 7.893], [7.909, 3.843, 10.351], [4.291, 9.854, 10.707], [2.552, 9.046, 9.016], [5.158, 7.044, 16.944], [5.664, 2.043, 7.511], [4.088, 3.887, 6.57], [4.992, 8.235, 8.57], [3.294, 9.954, 12.023], [6.736, 4.058, 6.15], [0.361, 5.764, 9.763], [9.41, 3.754, 5.967], [3.694, 0.751, 22.585], [9.193, 0.984, 20.56], [2.282, 6.008, 23.07], [0.84, 4.36, 18.776], [2.43, 5.89, 20.828], [8.902, 2.509, 24.549], [8.904, 9.505, 24.55], [5.047, 10.488, 15.102], [1.166, 0.758, 22.784], [6.418, 4.259, 22.785], [0.844, 9.509, 24.596], [9.189, 7.696, 20.41], [10.198, 0.757, 24.177], [8.366, 8.09, 18.618], [2.861, 7.714, 18.955], [2.282, 9.508, 23.07], [2.536, 2.457, 20.954], [8.903, 6.009, 24.552], [3.364, 3.372, 18.79], [1.475, 2.419, 19.146], [8.325, 0.537, 18.736], [8.4, 6.148, 16.052], [0.226, 6.599, 17.595], [8.126, 9.531, 20.862], [4.096, 7.962, 20.6], [9.359, 7.856, 16.84], [8.946, 7.752, 22.592], [3.652, 9.505, 24.543], [8.946, 0.753, 22.594], [0.844, 2.509, 24.598], [4.449, 0.493, 17.049], [6.989, 8.322, 14.751], [4.126, 4.068, 20.535], [6.418, 0.76, 22.784], [3.693, 4.255, 22.586], [1.165, 4.258, 22.782], [4.946, 7.758, 24.171], [4.997, 6.044, 21.081], [7.534, 9.509, 23.077], [2.28, 2.509, 23.069], [2.769, 5.706, 17.808], [6.092, 2.508, 24.598], [10.179, 5.901, 20.432], [10.378, 2.678, 20.47], [7.914, 2.496, 20.942], [4.945, 0.757, 24.17], [10.198, 4.257, 24.176], [4.12, 0.879, 20.48], [0.222, 2.157, 17.384], [1.167, 7.757, 22.784], [6.419, 7.759, 22.786], [9.045, 4.162, 20.305], [4.946, 4.257, 24.171], [6.092, 6.007, 24.599], [0.283, 9.517, 17.358], [7.12, 10.458, 15.179], [5.201, 2.307, 16.368], [7.532, 2.509, 23.076], [3.651, 2.506, 24.54], [3.653, 6.009, 24.541], [0.846, 6.007, 24.596], [10.198, 7.757, 24.176], [5.254, 9.594, 20.721], [1.735, 9.553, 18.78], [3.695, 7.753, 22.585], [0.413, 0.478, 19.55], [5.709, 4.813, 19.103], [8.943, 4.256, 22.594], [7.533, 6.008, 23.078], [6.092, 9.51, 24.598], [6.685, 9.611, 19.056], [2.678, 9.541, 20.843], [5.89, 7.614, 19.412], [4.012, 6.048, 12.987], [5.142, 2.514, 20.961], [7.704, 6.761, 14.328], [9.979, 4.415, 16.921], [9.824, 7.614, 14.694], [3.903, 5.39, 15.518], [6.266, 9.823, 17.141], [1.362, 6.188, 19.234], [4.314, 1.68, 14.347], [4.418, 3.544, 13.809], [8.742, 9.643, 16.185], [0.894, 6.69, 14.299], [7.631, 6.034, 20.729], [5.396, 0.729, 18.909], [4.639, 4.213, 17.221], [8.553, 4.228, 18.475], [3.426, 7.277, 16.865], [0.538, 5.073, 15.003], [8.335, 1.514, 16.089], [8.212, 10.496, 13.475], [9.504, 0.655, 17.226], [6.267, 5.509, 14.214], [3.015, 1.429, 15.618], [2.254, 7.49, 15.266], [0.526, 8.095, 19.79]]}, "run_times": ["melt and quench of 2 cells with the learned potential PET-MAD, 64 runs (170 atoms): 2,291 to 6,774 s each on 4 vCPUs (AMD EPYC, Intel Xeon).", "r²SCAN relaxation, 128 runs (170 atoms): 118 to 1,296 s each on 16 vCPUs (AMD EPYC, Intel Xeon).", "HSE06 single point, 4 runs (170 atoms): 442 to 1,157 s each on 16 vCPUs (AMD EPYC)."]}